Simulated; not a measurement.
{"formula": "Sr3Ga3TaSi2O14", "space_group": "P321", "property": "relaxed structure and ground state", "method": {"name": "HSEsol", "program": "dft", "in_general": "The crystal is relaxed with density functional theory in a plane-wave PAW code, using HSEsol, a hybrid of PBEsol with a quarter of exact exchange at short range, with spin. DFT starts from a learned potential's guess (PET-MAD or PET-OMat) where that lies near the starting structure, and from the starting structure too where the guess goes far. A few collinear magnetic orders are tried wherever a moment survives, and the relaxation keeps the starting symmetry unless such an order lowers it. All this is at 0 K, for perfectly ordered crystals, without zero-point energy, spin–orbit coupling, a Hubbard U or long-range dispersion forces. Here r²SCAN relaxes each crystal first and searches its magnetic orders. HSEsol then relaxes it again on a coarser k-mesh, and its energy is corrected to the usual mesh by the change that r²SCAN shows between the two. In HSE06, where we tested it, that leaves an error of about 2 meV per atom in an insulator, and up to 20 in a metal. Where both functionals give a crystal no moments and a gap of over 0.15 eV, and r²SCAN shows that the coarser mesh displaces its structure, that is corrected in the same way.", "caveats": ["HSEsol keeps HSE06's screening length, which HSE06's authors chose partly by its agreement with 13 solids' measured band gaps, and this crystal may have been among them."]}, "values": {"volume_Å3_per_atom": 12.88, "density_g_per_cm3": 5.23, "formation_energy_eV_per_atom": -2.861, "band_gap_eV": 5.87, "least_direct_gap_eV": 5.95, "magnetic_order": "none"}, "structure": {"cell": {"a": 8.241, "c": 5.038}, "sites": [["Sr", "3e", 0.4277, 0, 0], ["Ga", "3f", 0.7461, 0, 0.5], ["Ta", "1a", 0, 0, 0], ["Si", "2d", "1/3", "2/3", 0.5368], ["O", "2d", "1/3", "2/3", 0.2212], ["O", "6g", 0.0932, 0.2214, 0.2319], ["O", "6g", 0.1659, 0.6918, 0.6705]], "relaxed_in": "HSEsol", "starting_structure": "a measured one from the Crystallography Open Database", "before_relaxation": {"space_group": "P321", "cell": {"a": 8.293, "c": 5.078}, "sites": [["Sr", "3e", 0.4292, 0, 0], ["Ga", "3f", 0.7464, 0, 0.5], ["Ta", "1a", 0, 0, 0], ["Si", "2d", "1/3", "2/3", 0.5341], ["O", "2d", "1/3", "2/3", 0.219], ["O", "6g", 0.0945, 0.2208, 0.2307], ["O", "6g", 0.1675, 0.6933, 0.669]]}}, "measured": ["Measured at an unlisted temperature: a = 8.293 Å and c = 5.078 Å (Takeda et al., Materials Research Bulletin 35, 245, 2000; COD 1526739). The relaxed volume is 2.0% smaller. In the measured cell, the relaxed fractional coordinates put every atom within 0.02 Å of its measured place."], "notes_on_the_results": {"notes": ["Relaxed Sr₃Ga₃TaSi₂O₁₄: space group P321, 23 atoms in the primitive cell, 12.88 Å³ per atom, 5.23 g/cm³", "Neighbours: Sr has 8 O at 2.48 to 2.90 Å. Ga has 4 O (2 at 1.82 and 2 at 1.85 Å) [GaO₄ tetrahedron, angles 104 to 128°]. Ta has 6 O at 1.97 Å [TaO₆ octahedron, angles 86 to 98°]. Si has 4 O (1 at 1.59 and 3 at 1.64 Å) [SiO₄ tetrahedron, angles 104 to 114°]. O1 has 1 Si at 1.59 Å and 3 Sr at 2.69 Å. O2 has 1 Ga at 1.82 Å, 1 Ta at 1.97 Å (Ga–O–Ta 120°) and 1 Sr at 2.48 Å. O3 has 1 Si at 1.64 Å, 1 Ga at 1.85 Å (Si–O–Ga 128°) and 2 Sr at 2.53 and 2.90 Å. The shortest Ga–Si distance is 3.13 Å, Ga–Ta 3.27 Å, Sr–Si 3.39 Å, Sr–Ta 3.52 Å, Ga–Ga 3.62 Å and Sr–Ga 3.64 Å.", "Formation energy: −2.861 eV per atom, from fcc Sr (space group Fm-3m, ferromagnetic in the lowest state that our search found in HSEsol, unlike the real metal), α-Ga (space group Cmce), bcc Ta (space group Im-3m), Si (space group Fd-3m) and O₂ molecules.", "Magnetism: no moments.", "r²SCAN had relaxed the crystal to 13.19 Å³ per atom.", "Band gap (HSEsol): 5.87 eV, indirect, from a point near k = (0, 0, 0.33) to Γ. The least direct gap is 5.95 eV, at Γ. On this structure r²SCAN's gap is 4.85 eV, and its least direct gap is 4.92 eV. Here k is in the reciprocal axes of the conventional cell."]}, "run_times": {"this_calculation": ["r²SCAN single point, 4 runs (23 atoms): from 8 s (9 k-points) to 42 s (180 k-points) on 4 vCPUs, summing to 1.9 min.", "r²SCAN relaxation (23 atoms, 36 k-points, 5 steps): 29 s on 4 vCPUs (Intel Xeon 6975P-C).", "HSEsol relaxation (23 atoms, 9 k-points, 7 steps): 2.0 min on 16 vCPUs (Intel Xeon).", "r²SCAN single point with band energies, 2 runs (23 atoms, 36 k-points): 8 s (bands at 31 k-points) and 19 s (bands at 57 k-points) on 16 vCPUs.", "HSEsol single point with band energies (23 atoms, 36 k-points, bands at 4 k-points): 2.1 min on 16 vCPUs (Intel Xeon).", "Together these used 82 vCPU-minutes."]}}